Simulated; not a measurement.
{"material": "Pb(001) on LiNbO₃(11−20) (lithium niobate structure)", "family": "metal films on oxides and halides", "design": {"metal": "Pb(001)", "substrate": "LiNbO3(11-20)"}, "interface": "Pb(001) on LiNbO₃(11−20) (lithium niobate structure)", "metal_structure": "fcc", "model": "A clean film on a clean face, at 0 K. It is strained to a common cell with at least six of its atoms to a layer, and never to a smaller one or a multiple of that, even where the two lattices match, so it usually meets the face at many different sites. The work of adhesion is the work to part them, or twice the metal's surface energy if that is less. The contact angle follows from it by the Young–Dupré equation.", "method": "r²SCAN+rVV10 with PAW at 450 eV, in the DFT code. The learned potential PET-MAD searched for the face's reconstruction and the film's placing, and DFT relaxed the lowest that it found, with the ceramic's lower half held and the film's outer layers rigid. There is no dipole correction. Each material's crystal and surface energy, and an insulator's band edges, were calculated once beforehand, and aren't among this design's timed runs.", "check_against_measurements": {"summary": "The work of adhesion was compared with published wetting, mostly read at second hand (Harding 1970, Ogino 1973, Li 1992, Gladkikh 2015, and others). Nearly all is of liquid drops, whose works were divided by 0.78, the median ratio of the liquids' measured tensions to the calculated surface energies. On 46 pairs, changes were 0.73 J/m² off, against 0.84 for predicting none, but changes of substrate alone were no better than predicting none, and Fe, Co and Ni on silica came out about 1 J/m² too low. So the least change is supported only for a change of metal. A single contact angle, fitted to all pairs, does better, at 0.60. Pairs that reacted in the laboratory were left out, though some are allowed here, such as Ti on MgO. The angle was not scored, and the height and the barrier are unchecked. Three pairs that were found later, on Y₂O₃ and BaTiO₃, were missed by 0.4 to 0.6 J/m², and leave those figures nearly as they are. Only 16 of the listed crystals were compared, so the rest are unchecked, as are films of Sb, Bi and compounds.", "properties": {"work of adhesion": {"bar": "missed, with an error in a change of 0.73 J/m² where at most 0.45 was allowed, and 73% of signs right where 80% were needed", "least_change_taken_as_resolved": "0.8 J/m²"}}, "failed": {"a work of adhesion's change between two substrates": "an error in a change of 0.68 J/m², against a bar of 0.45 and 0.60 for predicting no change"}}, "warnings": ["A barrier below about 1 eV may be no barrier at all, since r²SCAN's Fermi level stops near its own conduction edge, which lies up to 0.8 eV below HSE06's.", "There is no Hubbard U, and no spin unless the metal is a magnet, so electrons that pass to the oxide's cations are poorly described."], "work_of_adhesion_J_per_m2": 0.37, "work_to_part_J_per_m2": 0.37, "work_to_part_before_sides_relax_J_per_m2": 0.39, "work_to_part_by_PET_MAD_J_per_m2": 0.22, "contact_angle_degrees": 102, "metal_surface_energy_J_per_m2": 0.47, "ceramic_surface_energy_mean_of_both_faces_J_per_m2": 1.41, "first_layer_above_highest_ceramic_atom_angstrom": 2.65, "first_layer_to_nearest_ceramic_atom": {"Pb–O": {"least_angstrom": 2.74, "mean_angstrom": 3.18}, "Pb–Li": {"least_angstrom": 3.34, "mean_angstrom": 3.86}, "Pb–Nb": {"least_angstrom": 3.79, "mean_angstrom": 4.06}}, "in_the_top_angstrom_of_a_cell_of_the_bare_face": "3 O, 2 Li and 2 Nb", "area_angstrom2": 81.8, "film_principal_strains": [0.0047, -0.0525], "angle_as_laid_between_film_shortest_in_plane_bond_and_face_shortest_repeat_degrees": 18.3, "k_mesh": [4, 3, 1], "electron_barrier_with_HSE06_edges_eV": 0.68, "ceramic_HSE06_gap_on_its_mesh_eV": 5.07, "barrier_range_over_the_middle_atoms_eV": 0.48, "barrier_definition": "The bulk's HSE06 conduction edge, lined up on the electrostatic potential at the slab's middle atoms, less the slab's r²SCAN+rVV10 Fermi level. The range is the span of those atoms' line-ups. That span is between single sites of a thin, relaxed slab, and isn't the mean's error. In 173 test designs the innermost atoms alone moved the mean by at most about 0.25 eV.", "bulk_HSE06_and_r2SCAN_edges_seconds_on_16_CPUs": 8, "crystals": ["LiNbO₃ is indexed in R3c, with a = 5.114 Å, c = 13.845 Å, as DFT relaxed it. It started from the Crystallography Open Database's entry 2101175, which PET-MAD relaxed first."], "structure_relaxed_by_PET_MAD": {"cell_angstrom": [[-7.495, 0.0, 0.0], [-1.03, -10.909, 0.0], [0.0, 0.0, 31.188]], "elements": ["O", "O", "O", "O", "O", "O", "Li", "Li", "Li", "Li", "Nb", "Nb", "Nb", "Nb", "O", "O", "O", "O", "O", "O", "O", "O", "O", "O", "O", "O", "Li", "Li", "Li", "Li", "Nb", "Nb", "Nb", "Nb", "O", "O", "O", "O", "O", "O", "O", "O", "O", "O", "O", "O", "Li", "Li", "Li", "Li", "Nb", "Nb", "Nb", "Nb", "O", "O", "O", "O", "O", "O", "O", "O", "O", "O", "O", "O", "Li", "Li", "Li", "Li", "Nb", "Nb", "Nb", "Nb", "O", "O", "O", "O", "O", "O", "Pb", "Pb", "Pb", "Pb", "Pb", "Pb", "Pb", "Pb", "Pb", "Pb", "Pb", "Pb", "Pb", "Pb", "Pb", "Pb", "Pb", "Pb", "Pb", "Pb", "Pb", "Pb", "Pb", "Pb", "Pb", "Pb", "Pb", "Pb"], "positions_angstrom": [[-5.148, -4.038, 5.5], [-5.663, -9.493, 5.5], [-1.636, -0.36, 5.59], [-2.151, -5.815, 5.59], [-7.332, -2.372, 5.725], [-7.847, -7.826, 5.725], [-7.872, -4.988, 6.167], [-8.387, -10.443, 6.167], [-4.017, -5.349, 6.216], [-4.532, -10.804, 6.216], [-1.603, -1.906, 6.498], [-2.118, -7.36, 6.498], [-5.532, -2.584, 6.416], [-6.047, -8.039, 6.416], [-3.589, -1.994, 6.51], [-4.104, -7.449, 6.51], [-5.825, -0.501, 7.259], [-6.34, -5.956, 7.259], [-1.396, -3.874, 7.388], [-1.911, -9.328, 7.388], [-1.102, -1.205, 8.132], [-1.617, -6.659, 8.132], [-5.934, -3.222, 8.112], [-6.449, -8.677, 8.112], [-3.88, -4.878, 8.302], [-4.396, -10.332, 8.302], [-4.112, -2.791, 9.195], [-4.627, -8.245, 9.195], [-7.661, -2.682, 9.07], [-8.176, -8.136, 9.07], [-5.894, -5.2, 8.887], [-6.409, -10.655, 8.887], [-2.092, -4.782, 8.903], [-2.608, -10.237, 8.903], [-7.602, -4.854, 9.646], [-8.118, -10.308, 9.646], [-2.247, -3.182, 9.888], [-2.762, -8.636, 9.888], [-4.833, -1.161, 9.973], [-5.348, -6.616, 9.973], [-5.118, -3.904, 10.612], [-5.627, -9.361, 10.609], [-2.029, -0.431, 10.66], [-2.546, -5.902, 10.657], [-7.323, -2.094, 10.968], [-7.842, -7.562, 10.969], [-7.861, -5.412, 11.426], [-8.374, -10.845, 11.441], [-4.379, -5.524, 11.363], [-3.867, -0.075, 11.358], [-1.82, -2.032, 11.592], [-2.348, -7.516, 11.572], [-5.59, -2.471, 11.671], [-6.107, -7.929, 11.669], [-3.61, -2.152, 12.238], [-4.122, -7.616, 12.242], [-5.648, -0.472, 12.444], [-6.172, -5.938, 12.428], [-1.3, -3.922, 12.425], [-1.828, -9.382, 12.431], [-1.198, -1.18, 13.205], [-1.712, -6.619, 13.192], [-6.055, -3.2, 13.348], [-6.562, -8.656, 13.345], [-3.821, -4.686, 13.83], [-4.337, -10.138, 13.909], [-3.713, -2.585, 14.24], [-4.226, -8.029, 14.279], [-7.674, -2.363, 14.288], [-8.161, -7.78, 14.272], [-5.788, -5.256, 14.098], [-6.291, -10.71, 14.115], [-1.888, -4.726, 13.955], [-2.386, -10.128, 14.017], [-7.583, -5.19, 14.788], [-8.073, -10.604, 14.815], [-1.904, -3.247, 15.091], [-2.388, -8.623, 15.032], [-4.729, -1.214, 15.11], [-5.21, -6.62, 15.101], [-8.11, -7.898, 17.93], [-9.431, -11.059, 17.927], [-10.761, -14.134, 17.625], [-12.218, -17.242, 17.806], [-12.504, -9.451, 17.926], [-6.293, -12.576, 17.731], [-7.771, -15.642, 17.9], [-5.872, -7.09, 20.314], [-7.208, -10.25, 20.316], [-8.581, -13.364, 20.315], [-9.995, -16.455, 20.306], [-10.294, -8.676, 20.327], [-11.651, -11.815, 20.312], [-13.02, -14.908, 20.293], [-8.082, -7.879, 23.211], [-9.447, -10.996, 23.211], [-10.812, -14.113, 23.211], [-12.177, -17.23, 23.211], [-12.512, -9.438, 23.211], [-6.382, -12.555, 23.211], [-7.747, -15.672, 23.211], [-5.867, -7.1, 25.688], [-7.232, -10.217, 25.688], [-8.597, -13.334, 25.688], [-9.962, -16.451, 25.688], [-10.297, -8.658, 25.688], [-11.662, -11.775, 25.688], [-13.027, -14.892, 25.688]]}, "structure_relaxed_by_DFT": {"cell_angstrom": [[-7.495, 0.0, 0.0], [-1.03, -10.909, 0.0], [0.0, 0.0, 31.188]], "elements": ["O", "O", "O", "O", "O", "O", "Li", "Li", "Li", "Li", "Nb", "Nb", "Nb", "Nb", "O", "O", "O", "O", "O", "O", "O", "O", "O", "O", "O", "O", "Li", "Li", "Li", "Li", "Nb", "Nb", "Nb", "Nb", "O", "O", "O", "O", "O", "O", "O", "O", "O", "O", "O", "O", "Li", "Li", "Li", "Li", "Nb", "Nb", "Nb", "Nb", "O", "O", "O", "O", "O", "O", "O", "O", "O", "O", "O", "O", "Li", "Li", "Li", "Li", "Nb", "Nb", "Nb", "Nb", "O", "O", "O", "O", "O", "O", "Pb", "Pb", "Pb", "Pb", "Pb", "Pb", "Pb", "Pb", "Pb", "Pb", "Pb", "Pb", "Pb", "Pb", "Pb", "Pb", "Pb", "Pb", "Pb", "Pb", "Pb", "Pb", "Pb", "Pb", "Pb", "Pb", "Pb", "Pb"], "positions_angstrom": [[-5.148, -4.038, 5.5], [-5.663, -9.493, 5.5], [-1.636, -0.36, 5.59], [-2.151, -5.815, 5.59], [-7.332, -2.372, 5.725], [-7.847, -7.826, 5.725], [-7.872, -4.988, 6.167], [-8.387, -10.443, 6.167], [-4.017, -5.349, 6.216], [-4.532, -10.804, 6.216], [-1.603, -1.906, 6.498], [-2.118, -7.36, 6.498], [-5.532, -2.584, 6.416], [-6.047, -8.039, 6.416], [-3.589, -1.994, 6.51], [-4.104, -7.449, 6.51], [-5.825, -0.501, 7.259], [-6.34, -5.956, 7.259], [-1.396, -3.874, 7.388], [-1.911, -9.328, 7.388], [-1.102, -1.205, 8.132], [-1.617, -6.659, 8.132], [-5.934, -3.222, 8.112], [-6.449, -8.677, 8.112], [-3.88, -4.878, 8.302], [-4.396, -10.332, 8.302], [-4.112, -2.791, 9.195], [-4.627, -8.245, 9.195], [-7.661, -2.682, 9.07], [-8.176, -8.136, 9.07], [-5.894, -5.2, 8.887], [-6.409, -10.655, 8.887], [-2.092, -4.782, 8.903], [-2.608, -10.237, 8.903], [-7.602, -4.854, 9.646], [-8.118, -10.308, 9.646], [-2.247, -3.182, 9.888], [-2.762, -8.636, 9.888], [-4.833, -1.161, 9.973], [-5.348, -6.616, 9.973], [-5.121, -3.905, 10.594], [-5.634, -9.361, 10.586], [-2.024, -0.448, 10.615], [-2.539, -5.908, 10.61], [-7.315, -2.103, 10.943], [-7.832, -7.556, 10.938], [-7.867, -5.398, 11.465], [-8.377, -10.838, 11.478], [-4.372, -5.52, 11.352], [-3.858, -0.063, 11.352], [-1.812, -2.04, 11.61], [-2.336, -7.509, 11.599], [-5.601, -2.471, 11.682], [-6.115, -7.924, 11.669], [-3.607, -2.158, 12.231], [-4.125, -7.611, 12.223], [-5.634, -0.472, 12.455], [-6.154, -5.931, 12.453], [-1.345, -3.929, 12.394], [-1.847, -9.372, 12.412], [-1.155, -1.131, 13.136], [-1.689, -6.588, 13.127], [-6.071, -3.211, 13.32], [-6.567, -8.662, 13.31], [-3.825, -4.689, 13.99], [-4.318, -10.138, 13.968], [-3.717, -2.605, 14.269], [-4.254, -8.073, 14.284], [-7.613, -2.195, 14.369], [-8.11, -7.61, 14.373], [-5.768, -5.283, 14.152], [-6.256, -10.714, 14.142], [-1.856, -4.656, 14.009], [-2.347, -10.077, 14.05], [-7.615, -5.225, 14.786], [-8.073, -10.606, 14.805], [-1.836, -3.105, 14.958], [-2.37, -8.53, 14.968], [-4.765, -1.266, 15.059], [-5.308, -6.728, 15.064], [-8.1, -7.884, 17.703], [-9.493, -11.054, 17.741], [-10.83, -14.123, 17.742], [-12.17, -17.182, 17.66], [-12.558, -9.452, 17.666], [-6.375, -12.6, 17.698], [-7.736, -15.623, 17.778], [-5.864, -7.117, 20.059], [-7.258, -10.217, 20.083], [-8.616, -13.34, 20.195], [-9.976, -16.477, 20.155], [-10.321, -8.657, 20.047], [-11.702, -11.76, 20.155], [-13.036, -14.911, 20.213], [-8.092, -7.886, 22.953], [-9.457, -11.003, 22.953], [-10.822, -14.12, 22.953], [-12.187, -17.237, 22.953], [-12.522, -9.445, 22.953], [-6.392, -12.562, 22.953], [-7.757, -15.678, 22.953], [-5.877, -7.107, 25.43], [-7.242, -10.224, 25.43], [-8.607, -13.341, 25.43], [-9.972, -16.458, 25.43], [-10.307, -8.666, 25.43], [-11.672, -11.782, 25.43], [-13.037, -14.899, 25.43]]}, "run_times": ["search of a film's placings with PET-MAD (108 atoms): 54 s on 16 vCPUs (AMD EPYC).", "r²SCAN+rVV10 relaxation of a slab, 5 runs (28 to 108 atoms): 43 to 369 s each on 16 vCPUs (AMD EPYC, Intel Xeon).", "r²SCAN+rVV10 levels of a slab (108 atoms): 90 s on 16 vCPUs (AMD EPYC)."]}